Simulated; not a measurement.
{"formula": "Cd0.25Zn0.75Se", "space_group": "P6_3mc", "property": "random alloy", "of": {"alloy": "Cd1-xZnxSe", "x": 0.75}, "method": {"name": "r²SCAN+rVV10 on a special quasirandom cell of 88 atoms, at 0 K and without the entropy of mixing; the gap is HSE06's without spin–orbit coupling, self-consistent on one k-point, plus what a dense mesh adds in the end members, and with degenerate band edges averaged", "program": "The DFT code, and icet 4.0 for the arrangement", "known_error": "In our tests on 14 alloys of tetrahedral semiconductors, the gap (with spin–orbit coupling, where that was calculated) was on average 0.2 eV narrower than the measured one (mostly at low temperature); outside the nitrides the bowing was on average 0.1 eV off, and usually too small; and six alloys' interaction parameters lay on average 0.03 eV from those fitted to phase diagrams, usually above."}, "notes": ["The gap with spin–orbit coupling is HSE06's, less the 0.12 eV that the coupling takes from the end members' gaps in r²SCAN+rVV10, in proportion.", "The distances are means over each shared site's 4 nearest atoms.", "The formation energy is relative to hcp Cd, hcp Zn and trigonal Se."], "caution": "Some of these results are doubtful; see the notes after them.", "structure": {"cell": {"a": 4.061, "c": 6.67}, "sites": [[{"Cd": 0.25, "Zn": 0.75}, "2b", "1/3", "2/3", 0], ["Se", "2b", "1/3", "2/3", 0.374]], "relaxed_in": "r²SCAN+rVV10", "starting_structure": "one between the relaxed CdSe and ZnSe, both begun in the structure of CdSe, which is a measured one from the Crystallography Open Database"}, "values": {"band_gap_eV": 2.2, "band_gap_with_spin_orbit_eV": 2.08, "gap_type": "direct", "valence_top_at": "Γ", "conduction_bottom_at": "Γ", "bowing_at_this_x_eV": 0.46, "end_members_gaps_in_this_structure_eV": {"CdSe": 1.58, "ZnSe": 2.52}, "mixing_energy_meV_per_atom": 10.0, "interaction_parameter_eV_per_shared_site": 0.106, "formation_energy_eV_per_atom": -0.79, "density_g_per_cm3": 5.44, "volume_Å3_per_atom": 23.82, "volume_above_vegards_law_percent": -0.2, "mean_nearest_neighbour_distances_Å": {"Cd–Se": 2.62, "Zn–Se": 2.45}}, "measured": ["Measured on Zn3CdSe4 (alloy, F-43m): band gap 2.46 eV (film, 15 K, photoluminescence)."], "ground_state": {"method": "r²SCAN+rVV10", "program": "dft", "energy_above_hull_meV_per_atom": 13}, "notes_on_the_results": {"notes": ["Among measured and predicted phases the hull is of ZnSe (F-43m) and CdSe (P6_3mc), and lies 3 meV per atom below the end members in this structure, from which the mixing energy is taken.", "The structure is the supercell's average, in CdSe's symmetry, and the atoms lie up to 0.24 Å from its sites. A learned potential took the relaxation's first steps, and DFT finished it.", "Another structure of this formula, one from the Materials Project in space group P-43m, is level with the crystal, and has nearly the same volume."]}, "run_times": {"this_property": ["r²SCAN+rVV10 single point, 6 runs (4 atoms): from 7 s (486 k-points) to 16 s (108 k-points, spin-polarised) on 4 vCPUs, summing to 60 s.", "r²SCAN+rVV10 relaxation, 2 runs (4 atoms, 4 steps): 10 s (144 k-points) and 16 s (108 k-points) on 4 vCPUs.", "r²SCAN+rVV10 relaxation (88 atoms, 2×2×2 k-mesh, 4 steps): 17 min on 16 vCPUs (Intel Xeon).", "r²SCAN+rVV10 single point with band energies, 6 runs (4 atoms): from 3 s (144 k-points, bands at 3 k-points) to 8 s (108 k-points, bands at 64 k-points) on 4 vCPUs, summing to 33 s.", "r²SCAN+rVV10 single point with band energies (88 atoms, 1 k-point, bands at 1 k-point): 2.2 min on 16 vCPUs (Intel Xeon).", "The learned potential PET-MAD, first guess at the structure, which DFT may not use (4 atoms): 12 s on 4 vCPUs (Intel Xeon).", "The learned potential PET-MAD, relaxations of the shaken end members, with the choice of their supercell (88 atoms): 26 s on 4 vCPUs (Intel Xeon).", "HSE06 single point with band energies, 4 runs (4 atoms, bands at 1 k-point): from 18 s (196 k-points) to 43 s (22 k-points) on 16 vCPUs (AMD EPYC), summing to 1.8 min.", "icet and the learned potential PET-MAD, search for a special quasirandom structure, and its relaxation to start DFT from (88 atoms): 30 s on 4 vCPUs (Intel Xeon).", "r²SCAN+rVV10+SOC single point with band energies, 2 runs (4 atoms, 22 k-points, bands at 1 k-point): 12 to 15 s each on 4 vCPUs (AMD EPYC).", "HSE06 single point with unfolded bands (88 atoms, 1 k-point, bands at 1 k-point): 8.5 min on 32 vCPUs (AMD EPYC).", "Together these used 10 vCPU-hours.", "Its runs, timed or not, include those on its pure end members."]}}